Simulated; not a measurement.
{"formula": "Hf8C3P2N3", "space_group": "P-3m1", "property": "optical response and colour of a metal", "method": {"name": "r²SCAN", "program": "dft", "known_error": "In our tests on 21 metals, its reflectance near 633 nm missed the measured one by 4 percentage points in the median, but by 19 to 28 in copper, TiN and AuAl₂, and in an earlier test by 38 in VN."}, "notes": ["The spectrum is that of independent particles, without local fields or spin–orbit coupling. The free electrons' damping isn't calculated, but taken as 0.1 eV. The transitions between bands are smeared by 0.1 eV, and their lifetimes, which would smooth peaks and dips, are left out.", "A reflectance is a flat surface's at normal incidence, and the colour is that of its mirror reflection in daylight. They and ε are means over polarisations. The film is free-standing and has that mean ε, and the sunlight is AM1.5G. The sphere is far smaller than the wavelength, and a value for a range is a mean over photon energy. The dip is the lowest clear local minimum from 390 to 750 nm, and its place is only rough.", "The lowest plasmon is taken as the first energy at which ε₁ rises through zero with an ε₂ under 2, or under 5 if that zero is sharp. The strongest peak of energy loss can lie far higher. Over 8 eV ε₁ often grazes zero, so the plasmon can be many eV wide, and another zero could have counted. Its energy hasn't been tested against measurement."], "values": {"unscreened_plasma_energy_of_free_electrons_eV": 3.09, "least_unscreened_plasma_energy_over_polarisations_eV": 1.16, "polarisation_of_plasmon_and_onset": "across c", "lowest_plasmon_eV": 21.27, "interband_onset_eV": null, "reflectance_percent": {"450 nm": 40, "550 nm": 59, "633 nm": 63, "650 nm": 62}, "permittivity_at_633_nm": {"ε1": -9.9, "ε2": 23}, "dip_in_reflectance": {"wavelength_nm": 720, "reflectance_percent": 57}, "interband_ε2": {"0.5 eV": 79, "0.75 eV": 48, "1 eV": 31, "1.25 eV": 26, "1.5 eV": 25, "2 eV": 21, "3 eV": 8.5, "5 eV": 7.3}, "plasmonic_quality_−ε1/ε2_at_633_nm": 0.43, "colour_CIELAB": {"L*": 81, "a*": 0, "b*": 18, "C*": 18}, "sunlight_absorbed_by_an_opaque_piece_percent": 41, "daylight_through_a_10_nm_film_percent": 32, "width_of_hyperbolic_range_eV": 0.0, "absorption_of_a_small_sphere_in_water_um2_per_um3": {"400 to 700 nm": 22, "700 to 1350 nm": 5.5}, "mean_interband_ε2_from_800_to_2500_nm": 38}, "structure": {"cell": {"a": 3.321, "c": 22.448}, "sites": [["Hf", "2c", 0, 0, 0.1731], ["Hf", "2c", 0, 0, 0.3315], ["Hf", "2d", "1/3", "2/3", 0.0575], ["Hf", "2d", "1/3", "2/3", 0.4414], ["C", "1a", 0, 0, 0], ["C", "2d", "1/3", "2/3", 0.8795], ["P", "2d", "1/3", "2/3", 0.254], ["N", "1b", 0, 0, 0.5], ["N", "2d", "1/3", "2/3", 0.6121]], "relaxed_in": "r²SCAN", "starting_structure": "a calculated one from the Open Quantum Materials Database"}, "ground_state": {"method": "r²SCAN", "program": "dft", "energy_above_hull_meV_per_atom": 105, "magnetic_order": "none"}, "notes_on_the_results": {"notes": ["The free electrons' plasma energy is 3.09 eV (3.7 across c and 1.2 along c). The plasmon is given for light polarised across c, where the crystal conducts best. That polarisation's ε₁ first rises through zero at 2.70 eV, but with an ε₂ of 8.0 that is too damped to count as a plasmon. The lowest zero that is sharp, or has little loss, is the plasmon at 21.27 eV.", "For light polarised across c, the ε₂ of the transitions between bands is already over 1 at 0.3 eV, the lowest energy that is looked at, so no onset is given. A clear window, in which it stays under 1 just above the plasmon, is looked for only where the plasmon lies under 5 eV.", "At 633 nm, by axis, ε is −5.0 + 17i across c and −19 + 36i along c. Depending on the polarisation, it reflects 58% across c and 73% along c, a contrast of 15 points.", "The absorption of a small sphere of it in water has no strong, clear peak between 0.5 and 5 eV. The sphere's plasmon needs ε₁ near −3.5 and a small ε₂.", "From 0.3 eV, the lowest energy that is looked at, to 1.78 eV, ε₁ is negative for one polarisation and positive for another, and that is the widest of several such stretches. But to count as hyperbolic it has to be larger in size than ε₂ in both, and no such range is 0.05 eV wide. Within that stretch it comes nearest at 1.16 eV, where ε is −15 + 27i across c and 18 + 32i along c."]}, "run_times": {"this_property": ["r²SCAN single point with independent-particle optics (16 atoms, 338 k-points, 231 bands, k·p interpolation between the k-points): 6.5 min on 4 vCPUs (Intel Xeon)."]}}